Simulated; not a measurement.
{"formula": "CsK2VF6", "space_group": "P2_1/c", "property": "effective masses", "method": {"name": "r²SCAN+U without spin–orbit coupling or phonons, as the bare bands' conductivity masses, averaged over each edge's carriers at 300 K", "program": "The DFT code and BoltzTraP2 26.3.1"}, "notes": ["A carrier's mass is the harmonic mean over directions.", "The distance to the next band is the least at one k-point, among the states within 0.1 eV of the edge.", "A density-of-states mass is that of one band with both spins which would hold as many carriers.", "The moments are held in their order, which a real crystal may have lost at 300 K. Another order, even of nearly the same energy, can halve or double a heavy mass.", "Values are capped at 50 mₑ. A heavier mass is only rough, and the interpolation's noise can make it far too light.", "These masses can depend strongly on the U, and with the same U two codes differed by a quarter in one of our tests. Real carriers in such a crystal may hop as small polarons, which are left out.", "Coordinates of k are in the reciprocal axes of the conventional cell.", "The remaining notes are on the crystal's structure and ground state.", "In our tests on five chlorides and bromides, the gap in r²SCAN with a U was up to 1.5 eV too narrow. We have tested no fluoride, whose gap may be several eV too narrow.", "r²SCAN+U can choose the wrong magnetic order, or give one to a crystal that really has none."], "caution": "Some of these results are doubtful; see the notes after them.", "structure": {"cell": {"a": 6.198, "b": 6.779, "c": 10.615, "beta": 124.31}, "sites": [["Cs", "2a", 0, 0, 0], ["K", "4e", 0.218, 0.0279, 0.7274], ["V", "2d", 0.5, 0, 0.5], ["F", "4e", 0.2159, 0.1479, 0.4823], ["F", "4e", 0.2467, 0.7101, 0.8784], ["F", "4e", 0.4355, 0.1245, 0.3155]], "relaxed_in": "r²SCAN+U (U = 1 eV on V)", "starting_structure": "a calculated one from the Alexandria database"}, "values": {"electron_mass_mₑ": "over 50", "electron_masses_by_direction_mₑ": {"along b": "over 50", "along a": "over 50", "normal to the ab plane": "over 50"}, "electron_density_of_states_mass_mₑ": 26, "effective_density_of_conduction_states_at_300_K_per_cm3": 3.3e+21, "conduction_bottom_at": "zone-boundary point k = (0.5, 0.5, −0.5)", "distance_to_the_next_conduction_band_of_its_spin_eV": 0.0, "distance_to_the_conduction_bottom_of_the_other_spin_eV": 1.24, "hole_mass_mₑ": "over 50", "hole_masses_by_direction_mₑ": {"at 3° from a": "over 50", "along b": "over 50", "at 3° from the normal to the ab plane": "over 50"}, "hole_density_of_states_mass_mₑ": 22, "effective_density_of_valence_states_at_300_K_per_cm3": 2.6e+21, "valence_top_at": "zone-boundary point k = (0.5, 0, 0)", "distance_to_the_next_valence_band_of_its_spin_eV": 0.0, "distance_to_the_valence_top_of_the_other_spin_eV": "over 3"}, "ground_state": {"method": "r²SCAN+U", "program": "dft", "energy_above_hull_meV_per_atom": 46, "magnetic_order": "ferromagnetic", "kind_of_order_is_decided_in_this_method": false}, "notes_on_the_results": {"notes": ["Electrons, whose edge lies at the zone-boundary point k = (0.5, 0.5, −0.5): 310 mₑ along b, 520 along a and 1100 normal to the ab plane, with a harmonic mean of 500. Their density-of-states mass, that of one band with both spins which would hold as many carriers as all their valleys do, is 25.9 mₑ. Two bands of one spin meet at the edge, to within 5 meV. The other spin's edge lies about 1.24 eV higher.", "Holes, whose edge lies at the zone-boundary point k = (0.5, 0, 0): 91 mₑ at 3° from a, 160 along b and 190 at 3° from the normal to the ab plane, with a harmonic mean of 130. Their density-of-states mass, that of one band with both spins which would hold as many carriers as all their valleys do, is 22.3 mₑ. At the edge's own wavevector, the next band of its spin lies 0.01 eV lower. Among the states within 0.1 eV of the edge, that vertical distance falls to zero. The other spin's edge lies about 3.46 eV lower.", "HSE06 puts the conduction bottom at Γ, so the electrons' masses may differ from these.", "The gap of these bands, 1.90 eV, is well under HSE06's, 3.71, but HSE06 can overstate the gaps of such compounds, so either may be the nearer.", "A check of the slopes at some points suggests that the interpolation makes the holes about 8% too heavy.", "The remaining notes are on the crystal's structure and ground state.", "The magnetic order is undecided, since the lowest states are too close to rank with confidence."], "on_the_method": {"known_error": "We have no test on magnets or on bands as narrow as its electrons' and holes', whose masses depend strongly on the functional and the U, and whose real carriers often hop as small polarons."}}, "run_times": {"this_property": ["r²SCAN+U single point with band energies, 4 runs (20 atoms, 120 k-points, spin-polarised): from 43 s (bands at 40 k-points) to 82 s (bands at 320 k-points) on 16 vCPUs (Intel Xeon), summing to 4.0 min.", "BoltzTraP2, band interpolation and Boltzmann transport (20 atoms, 6 bands, 48 irreducible k-points): 4 s on 4 vCPUs (AMD EPYC).", "Together these used 64 vCPU-minutes."]}}